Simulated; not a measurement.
{"material": "amorphous Si₀.₉La₀.₁O₁.₁₉N₀.₅₁ on GaN", "family": "amorphous insulators on GaN and silicon carbide", "design": {"channel": "GaN", "host": "Si", "guest": "La", "share": 0.1, "nitrogen": 0.3}, "what": "one periodic stack of amorphous Si₀.₉La₀.₁O₁.₁₉N₀.₅₁ and GaN(0001), with two interfaces", "formula": "Ga120La5H18N147O62Si43", "method": "Quenched from the melt with the learned potential PET-MAD, and partly relaxed in r²SCAN with the channel's inner planes held. The barriers use this stack's line-up, HSE06 edges for the channel, and dielectric-dependent PBE0 edges for the vibrating glass. The channel is two mirrored halves, whose backs are capped with hydrogen and face each other across a gap.", "check_against_measurements": {"summary": "Barriers for holes were compared with 18 photoemission values from three groups, mostly of simple oxides on GaN. A change of insulator within one group's values was 0.63 eV off, against 1.03 eV for predicting no change, but among the metal oxides alone it was hardly better than predicting no change. Barriers for electrons failed the same check (1.6 eV off, no better than no change), and oxynitrides, the interface's own dipole and the other properties are unchecked.", "properties": {"barrier for holes": {"bar": "missed, with an error in a change of 0.63 eV, where 0.5 was allowed and predicting no change gives 1.03", "least_change_taken_as_resolved": "0.65 eV"}}, "failed": {"barrier for electrons": "an error in a change of 1.63 eV, against a bar of 0.50 and 1.60 for predicting no change"}}, "known_limit": "Against 12 measured cases on GaN and SiC, ten of this method's conduction edges were within about 0.8 eV, as often high as low. MgO's was about 3 eV too low, and that of an oxide of Al and Ti 1.5 eV too high. So a change in the barrier for electrons between insulators was no better than predicting none.", "caveats": ["By our own rule, a cell is partly crystallised if its cations' strongest Bragg peak is over half a perfect crystal's. Glassy ones have 0.15 to 0.4 of it, and some lie between.", "The hybrid's gaps of these glasses can miss those of real films by about 2 eV either way. Silica's is 9.9 eV against a measured 8.9 (Afanas'ev and Stesmans, 2000), and MgO's barriers on GaN are 2.3 eV for holes and 0.1 for electrons, against a measured 1.2 and 2.8 (Supardan and colleagues, 2019)."], "against_photoemission": "This very pair wasn't compared. In the check's SiO₂ on GaN, the barrier for holes is within 0.1 eV of the median of 2 series of measurements (whose values span 1.2 eV). Nitrogen moves the valence edge, and this design may miss by another amount.", "quench_ps": 13.8, "partly_crystallised": false, "strongest_bragg_peak_of_the_cations": 0.187, "barriers_ev": {"electrons": 3.588, "holes": -0.202}, "r2scan_gap_at_one_k_point_ev": 0.672, "largest_force_left_ev_angstrom": 0.125, "structure_from_learned_potential": {"lattice_angstrom": [[9.567, 5.524, 0.0], [-9.567, 5.524, 0.0], [0.0, 0.0, 47.697]], "sites_fractional": [["Ga", 0.9995, 0.505, 0.5827], ["Ga", 0.1715, 0.8432, 0.5867], ["Ga", 0.0062, 0.0023, 0.587], ["Ga", 0.1643, 0.3391, 0.587], ["Ga", 0.33, 0.6741, 0.5895], ["Ga", 0.3358, 0.1772, 0.5915], ["Ga", 0.493, 0.506, 0.5888], ["Ga", 0.6692, 0.8366, 0.5847], ["Ga", 0.4947, 0.0054, 0.5834], ["Ga", 0.6638, 0.3282, 0.5931], ["Ga", 0.8244, 0.6637, 0.5874], ["Ga", 0.8323, 0.1595, 0.5859], ["N", 0.1648, 0.6711, 0.5737], ["N", 0.3349, 0.0149, 0.5729], ["N", 0.1704, 0.1747, 0.5751], ["N", 0.3276, 0.5056, 0.5741], ["N", 0.4992, 0.8385, 0.5757], ["N", 0.5043, 0.3411, 0.5774], ["N", 0.6605, 0.6673, 0.5727], ["N", 0.8379, 0.9983, 0.5724], ["N", 0.6674, 0.168, 0.5743], ["N", 0.8276, 0.4952, 0.5763], ["N", 0.9977, 0.8298, 0.5751], ["N", 0.9958, 0.3348, 0.5746], ["Ga", 0.1678, 0.668, 0.5328], ["Ga", 0.3331, 0.0028, 0.5326], ["Ga", 0.1683, 0.1679, 0.5339], ["Ga", 0.3334, 0.5008, 0.5336], ["Ga", 0.4996, 0.833, 0.5333], ["Ga", 0.5006, 0.3341, 0.5354], ["Ga", 0.6652, 0.6658, 0.5328], ["Ga", 0.8344, 0.9996, 0.5324], ["Ga", 0.6674, 0.1683, 0.5333], ["Ga", 0.8305, 0.4985, 0.5338], ["Ga", 0.9994, 0.8326, 0.5338], ["Ga", 0.0001, 0.3328, 0.5328], ["N", 0.0, 0.5, 0.5204], ["N", 0.1667, 0.8333, 0.5204], ["N", 0.0, 0.0, 0.5204], ["N", 0.1667, 0.3333, 0.5204], ["N", 0.3333, 0.6667, 0.5204], ["N", 0.3333, 0.1667, 0.5204], ["N", 0.5, 0.5, 0.5204], ["N", 0.6667, 0.8333, 0.5204], ["N", 0.5, 0.0, 0.5204], ["N", 0.6667, 0.3333, 0.5204], ["N", 0.8333, 0.6667, 0.5204], ["N", 0.8333, 0.1667, 0.5204], ["Ga", 0.0, 0.5, 0.4793], ["Ga", 0.1667, 0.8333, 0.4793], ["Ga", 0.0, 0.0, 0.4793], ["Ga", 0.1667, 0.3333, 0.4793], ["Ga", 0.3333, 0.6667, 0.4793], ["Ga", 0.3333, 0.1667, 0.4793], ["Ga", 0.5, 0.5, 0.4793], ["Ga", 0.6667, 0.8333, 0.4793], ["Ga", 0.5, 0.0, 0.4793], ["Ga", 0.6667, 0.3333, 0.4793], ["Ga", 0.8333, 0.6667, 0.4793], ["Ga", 0.8333, 0.1667, 0.4793], ["N", 0.1667, 0.6667, 0.4659], ["N", 0.3333, 1.0, 0.4659], ["N", 0.1667, 0.1667, 0.4659], ["N", 0.3333, 0.5, 0.4659], ["N", 0.5, 0.8333, 0.4659], ["N", 0.5, 0.3333, 0.4659], ["N", 0.6667, 0.6667, 0.4659], ["N", 0.8333, 1.0, 0.4659], ["N", 0.6667, 0.1667, 0.4659], ["N", 0.8333, 0.5, 0.4659], ["N", 0.0, 0.8333, 0.4659], ["N", 1.0, 0.3333, 0.4659], ["Ga", 0.1667, 0.6667, 0.4249], ["Ga", 0.3333, 1.0, 0.4249], ["Ga", 0.1667, 0.1667, 0.4249], ["Ga", 0.3333, 0.5, 0.4249], ["Ga", 0.5, 0.8333, 0.4249], ["Ga", 0.5, 0.3333, 0.4249], ["Ga", 0.6667, 0.6667, 0.4249], ["Ga", 0.8333, 1.0, 0.4249], ["Ga", 0.6667, 0.1667, 0.4249], ["Ga", 0.8333, 0.5, 0.4249], ["Ga", 0.0, 0.8333, 0.4249], ["Ga", 1.0, 0.3333, 0.4249], ["N", 0.0, 0.5, 0.4115], ["N", 0.1667, 0.8333, 0.4115], ["N", 0.0, 0.0, 0.4115], ["N", 0.1667, 0.3333, 0.4115], ["N", 0.3333, 0.6667, 0.4115], ["N", 0.3333, 0.1667, 0.4115], ["N", 0.5, 0.5, 0.4115], ["N", 0.6667, 0.8333, 0.4115], ["N", 0.5, 0.0, 0.4115], ["N", 0.6667, 0.3333, 0.4115], ["N", 0.8333, 0.6667, 0.4115], ["N", 0.8333, 0.1667, 0.4115], ["Ga", 0.0, 0.5, 0.3704], ["Ga", 0.1667, 0.8333, 0.3704], ["Ga", 0.0, 0.0, 0.3704], ["Ga", 0.1667, 0.3333, 0.3704], ["Ga", 0.3333, 0.6667, 0.3704], ["Ga", 0.3333, 0.1667, 0.3704], ["Ga", 0.5, 0.5, 0.3704], ["Ga", 0.6667, 0.8333, 0.3704], ["Ga", 0.5, 0.0, 0.3704], ["Ga", 0.6667, 0.3333, 0.3704], ["Ga", 0.8333, 0.6667, 0.3704], ["Ga", 0.8333, 0.1667, 0.3704], ["N", 0.1667, 0.6667, 0.357], ["N", 0.3333, 1.0, 0.357], ["N", 0.1667, 0.1667, 0.357], ["N", 0.3333, 0.5, 0.357], ["N", 0.5, 0.8333, 0.357], ["N", 0.5, 0.3333, 0.357], ["N", 0.6667, 0.6667, 0.357], ["N", 0.8333, 1.0, 0.357], ["N", 0.6667, 0.1667, 0.357], ["N", 0.8333, 0.5, 0.357], ["N", 0.0, 0.8333, 0.357], ["N", 1.0, 0.3333, 0.357], ["H", 0.3333, 1.0, 0.3356], ["H", 0.1667, 0.1667, 0.3356], ["H", 0.3333, 0.5, 0.3356], ["H", 0.5, 0.8333, 0.3356], ["H", 0.6667, 0.6667, 0.3356], ["H", 0.6667, 0.1667, 0.3356], ["H", 0.8333, 0.5, 0.3356], ["H", 0.0, 0.8333, 0.3356], ["H", 1.0, 0.3333, 0.3356], ["Ga", 0.9992, 0.4883, 0.0001], ["Ga", 0.1669, 0.8255, 0.0013], ["Ga", 0.0042, 0.9974, 0.0005], ["Ga", 0.1672, 0.3254, 0.9997], ["Ga", 0.3266, 0.661, 0.9972], ["Ga", 0.3317, 0.1684, 0.9963], ["Ga", 0.5005, 0.5004, 0.0044], ["Ga", 0.6516, 0.832, 0.9956], ["Ga", 0.5109, 0.9994, 0.0022], ["Ga", 0.6714, 0.3381, 0.997], ["Ga", 0.8338, 0.6641, 0.0038], ["Ga", 0.8299, 0.1604, 0.9993], ["N", 0.164, 0.6602, 0.0138], ["N", 0.3362, 1.0, 0.0097], ["N", 0.169, 0.162, 0.0142], ["N", 0.3329, 0.4984, 0.0125], ["N", 0.4896, 0.8233, 0.0145], ["N", 0.502, 0.3327, 0.012], ["N", 0.6685, 0.6684, 0.012], ["N", 0.8303, 0.9897, 0.0112], ["N", 0.6697, 0.1753, 0.0137], ["N", 0.8361, 0.4994, 0.013], ["N", 0.0008, 0.8279, 0.0141], ["N", 0.0009, 0.3255, 0.0148], ["Ga", 0.1668, 0.6652, 0.0544], ["Ga", 0.3341, 0.0009, 0.0535], ["Ga", 0.1673, 0.1667, 0.0544], ["Ga", 0.3316, 0.5002, 0.0544], ["Ga", 0.4985, 0.831, 0.0545], ["Ga", 0.5006, 0.3317, 0.054], ["Ga", 0.6672, 0.6687, 0.0546], ["Ga", 0.8326, 0.9986, 0.0532], ["Ga", 0.6684, 0.1691, 0.0544], ["Ga", 0.8339, 0.4986, 0.0545], ["Ga", 0.0006, 0.8334, 0.0552], ["Ga", 0.0001, 0.332, 0.0546], ["N", 0.0, 0.5, 0.0679], ["N", 0.1667, 0.8333, 0.0679], ["N", 0.0, 0.0, 0.0679], ["N", 0.1667, 0.3333, 0.0679], ["N", 0.3333, 0.6667, 0.0679], ["N", 0.3333, 0.1667, 0.0679], ["N", 0.5, 0.5, 0.0679], ["N", 0.6667, 0.8333, 0.0679], ["N", 0.5, 0.0, 0.0679], ["N", 0.6667, 0.3333, 0.0679], ["N", 0.8333, 0.6667, 0.0679], ["N", 0.8333, 0.1667, 0.0679], ["Ga", 0.0, 0.5, 0.1089], ["Ga", 0.1667, 0.8333, 0.1089], ["Ga", 0.0, 0.0, 0.1089], ["Ga", 0.1667, 0.3333, 0.1089], ["Ga", 0.3333, 0.6667, 0.1089], ["Ga", 0.3333, 0.1667, 0.1089], ["Ga", 0.5, 0.5, 0.1089], ["Ga", 0.6667, 0.8333, 0.1089], ["Ga", 0.5, 0.0, 0.1089], ["Ga", 0.6667, 0.3333, 0.1089], ["Ga", 0.8333, 0.6667, 0.1089], ["Ga", 0.8333, 0.1667, 0.1089], ["N", 0.1667, 0.6667, 0.1223], ["N", 0.3333, 1.0, 0.1223], ["N", 0.1667, 0.1667, 0.1223], ["N", 0.3333, 0.5, 0.1223], ["N", 0.5, 0.8333, 0.1223], ["N", 0.5, 0.3333, 0.1223], ["N", 0.6667, 0.6667, 0.1223], ["N", 0.8333, 1.0, 0.1223], ["N", 0.6667, 0.1667, 0.1223], ["N", 0.8333, 0.5, 0.1223], ["N", 0.0, 0.8333, 0.1223], ["N", 1.0, 0.3333, 0.1223], ["Ga", 0.1667, 0.6667, 0.1634], ["Ga", 0.3333, 1.0, 0.1634], ["Ga", 0.1667, 0.1667, 0.1634], ["Ga", 0.3333, 0.5, 0.1634], ["Ga", 0.5, 0.8333, 0.1634], ["Ga", 0.5, 0.3333, 0.1634], ["Ga", 0.6667, 0.6667, 0.1634], ["Ga", 0.8333, 1.0, 0.1634], ["Ga", 0.6667, 0.1667, 0.1634], ["Ga", 0.8333, 0.5, 0.1634], ["Ga", 0.0, 0.8333, 0.1634], ["Ga", 1.0, 0.3333, 0.1634], ["N", 0.0, 0.5, 0.1768], ["N", 0.1667, 0.8333, 0.1768], ["N", 0.0, 0.0, 0.1768], ["N", 0.1667, 0.3333, 0.1768], ["N", 0.3333, 0.6667, 0.1768], ["N", 0.3333, 0.1667, 0.1768], ["N", 0.5, 0.5, 0.1768], ["N", 0.6667, 0.8333, 0.1768], ["N", 0.5, 0.0, 0.1768], ["N", 0.6667, 0.3333, 0.1768], ["N", 0.8333, 0.6667, 0.1768], ["N", 0.8333, 0.1667, 0.1768], ["Ga", 0.0, 0.5, 0.2178], ["Ga", 0.1667, 0.8333, 0.2178], ["Ga", 0.0, 0.0, 0.2178], ["Ga", 0.1667, 0.3333, 0.2178], ["Ga", 0.3333, 0.6667, 0.2178], ["Ga", 0.3333, 0.1667, 0.2178], ["Ga", 0.5, 0.5, 0.2178], ["Ga", 0.6667, 0.8333, 0.2178], ["Ga", 0.5, 0.0, 0.2178], ["Ga", 0.6667, 0.3333, 0.2178], ["Ga", 0.8333, 0.6667, 0.2178], ["Ga", 0.8333, 0.1667, 0.2178], ["N", 0.1667, 0.6667, 0.2312], ["N", 0.3333, 1.0, 0.2312], ["N", 0.1667, 0.1667, 0.2312], ["N", 0.3333, 0.5, 0.2312], ["N", 0.5, 0.8333, 0.2312], ["N", 0.5, 0.3333, 0.2312], ["N", 0.6667, 0.6667, 0.2312], ["N", 0.8333, 1.0, 0.2312], ["N", 0.6667, 0.1667, 0.2312], ["N", 0.8333, 0.5, 0.2312], ["N", 0.0, 0.8333, 0.2312], ["N", 1.0, 0.3333, 0.2312], ["H", 0.3333, 1.0, 0.2526], ["H", 0.1667, 0.1667, 0.2526], ["H", 0.3333, 0.5, 0.2526], ["H", 0.5, 0.8333, 0.2526], ["H", 0.6667, 0.6667, 0.2526], ["H", 0.6667, 0.1667, 0.2526], ["H", 0.8333, 0.5, 0.2526], ["H", 0.0, 0.8333, 0.2526], ["H", 1.0, 0.3333, 0.2526], ["O", 0.1215, 0.7668, 0.96], ["O", 0.5331, 0.3796, 0.6683], ["N", 0.0772, 0.6797, 0.754], ["N", 0.7182, 0.8222, 0.7208], ["Si", 0.1656, 0.3481, 0.8417], ["N", 0.2397, 0.4782, 0.6731], ["Si", 0.8546, 0.9898, 0.6377], ["N", 0.0227, 0.4744, 0.9613], ["O", 0.1595, 0.1401, 0.9154], ["O", 0.7454, 0.6126, 0.6223], ["Si", 0.4786, 0.1652, 0.884], ["O", 0.765, 0.026, 0.8209], ["N", 0.6223, 0.8538, 0.8667], ["N", 0.6397, 0.2517, 0.6314], ["Si", 0.0281, 0.4715, 0.8363], ["Si", 0.6448, 0.6629, 0.6369], ["Si", 0.6924, 0.8614, 0.8333], ["O", 0.0289, 0.5971, 0.815], ["Si", 0.5143, 0.4427, 0.9071], ["N", 0.0449, 0.6635, 0.6474], ["O", 0.7055, 0.3975, 0.9599], ["O", 0.3455, 0.2177, 0.9593], ["La", 0.7717, 0.5859, 0.8288], ["O", 0.7951, 0.1008, 0.7421], ["N", 0.8239, 0.1517, 0.8696], ["Si", 0.6573, 0.5116, 0.685], ["N", 0.3285, 0.1775, 0.807], ["Si", 0.9322, 0.5193, 0.897], ["O", 0.8475, 0.6058, 0.9004], ["O", 0.7075, 0.2584, 0.7035], ["O", 0.2367, 0.3537, 0.7224], ["O", 0.6236, 0.5444, 0.9312], ["Si", 0.8632, 0.2241, 0.903], ["O", 0.2203, 0.5943, 0.722], ["N", 0.92, 0.3262, 0.6634], ["O", 0.9499, 0.5202, 0.8623], ["O", 0.9536, 0.4482, 0.7171], ["Si", 0.287, 0.5043, 0.7082], ["O", 0.3584, 0.3869, 0.9181], ["N", 0.2985, 0.663, 0.9568], ["N", 0.0123, 0.011, 0.6262], ["Si", 0.0209, 0.3236, 0.9505], ["Si", 0.6727, 0.9463, 0.7355], ["O", 0.808, 0.8134, 0.8338], ["O", 0.3387, 0.6357, 0.7782], ["Si", 0.5933, 0.6463, 0.7299], ["O", 0.1782, 0.0109, 0.6709], ["O", 0.9618, 0.7676, 0.7918], ["N", 0.4548, 0.1107, 0.6781], ["O", 0.0357, 0.1869, 0.8309], ["La", 0.0929, 0.9951, 0.8188], ["O", 0.634, 0.9948, 0.9738], ["Si", 0.5124, 0.7192, 0.7803], ["O", 0.1693, 0.3911, 0.6262], ["O", 0.0748, 0.3887, 0.8631], ["O", 0.1132, 0.9984, 0.8647], ["N", 0.1611, 0.3106, 0.9603], ["Si", 0.0745, 0.5363, 0.7405], ["Si", 0.32, 0.5404, 0.6408], ["O", 0.1032, 0.201, 0.6638], ["O", 0.5222, 0.139, 0.7708], ["N", 0.9344, 0.7887, 0.6923], ["O", 0.5687, 0.626, 0.7635], ["Si", 0.2001, 0.4738, 0.7848], ["Si", 0.8798, 0.1722, 0.8369], ["Si", 0.8534, 0.3875, 0.6905], ["Si", 0.672, 0.3148, 0.9305], ["La", 0.3471, 0.8568, 0.751], ["O", 0.8305, 0.9533, 0.6707], ["N", 0.7368, 0.0594, 0.915], ["O", 0.872, 0.7283, 0.9503], ["La", 0.779, 0.2621, 0.7707], ["O", 0.3012, 0.3348, 0.8471], ["N", 0.0534, 0.4258, 0.766], ["N", 0.3322, 0.1889, 0.6317], ["O", 0.4844, 0.8906, 0.9306], ["N", 0.4746, 0.56, 0.6269], ["Si", 0.623, 0.0301, 0.9412], ["N", 0.6711, 0.6656, 0.6715], ["O", 0.7504, 0.7787, 0.9051], ["O", 0.5666, 0.753, 0.8125], ["N", 0.5624, 0.8634, 0.7618], ["O", 0.6386, 0.5348, 0.7183], ["N", 0.3028, 0.6735, 0.6288], ["Si", 0.1677, 0.0225, 0.8965], ["Si", 0.2315, 0.2633, 0.7508], ["Si", 0.2902, 0.9738, 0.6847], ["O", 0.4679, 0.6767, 0.9105], ["O", 0.0847, 0.6101, 0.9132], ["O", 0.3636, 0.2357, 0.7506], ["Si", 0.1367, 0.626, 0.9462], ["O", 0.6691, 0.0747, 0.6666], ["Si", 0.2515, 0.2585, 0.9393], ["O", 0.8207, 0.4953, 0.782], ["O", 0.5582, 0.9761, 0.7146], ["N", 0.8191, 0.3526, 0.9096], ["O", 0.0686, 0.979, 0.9655], ["Si", 0.488, 0.2317, 0.6515], ["O", 0.5591, 0.5568, 0.8796], ["O", 0.4519, 0.6094, 0.7125], ["O", 0.0918, 0.1124, 0.7522], ["O", 0.714, 0.8338, 0.6244], ["O", 0.0174, 0.2952, 0.9164], ["O", 0.5856, 0.1531, 0.941], ["N", 0.8088, 0.507, 0.6791], ["Si", 0.762, 0.1996, 0.6449], ["Si", 0.9792, 0.6306, 0.7842], ["Si", 0.4553, 0.737, 0.9409], ["N", 0.1742, 0.472, 0.8195], ["Si", 0.0392, 0.8483, 0.947], ["O", 0.26, 0.8821, 0.6202], ["Si", 0.7957, 0.8146, 0.6893], ["O", 0.2906, 0.8356, 0.6725], ["O", 0.5532, 0.0715, 0.8777], ["O", 0.2523, 0.942, 0.7171], ["Si", 0.6652, 0.0162, 0.8818], ["Si", 0.5922, 0.1012, 0.6925], ["O", 0.2458, 0.9745, 0.773], ["N", 0.5586, 0.3148, 0.9049], ["O", 0.4682, 0.2297, 0.8546], ["O", 0.0751, 0.8767, 0.9144], ["La", 0.0417, 0.8911, 0.7412], ["Si", 0.7763, 0.6664, 0.922], ["Si", 0.377, 0.1407, 0.7763], ["Si", 0.4162, 0.3004, 0.831], ["Si", 0.1615, 0.1058, 0.6472], ["Si", 0.9441, 0.6713, 0.6715], ["N", 0.8265, 0.1197, 0.6241], ["O", 0.3278, 0.0542, 0.8964], ["O", 0.2572, 0.3675, 0.7772], ["O", 0.8882, 0.313, 0.8222], ["O", 0.8734, 0.1991, 0.9623], ["Si", 0.5977, 0.7186, 0.8896], ["O", 0.5667, 0.7317, 0.9626], ["Si", 0.0872, 0.3378, 0.659], ["Si", 0.2192, 0.7569, 0.6431], ["O", 0.5535, 0.4418, 0.8209]]}, "structure_after_r2scan": {"lattice_angstrom": [[9.567, 5.524, 0.0], [-9.567, 5.524, 0.0], [0.0, 0.0, 47.697]], "sites_fractional": [["Ga", 1.0, 0.5057, 0.5845], ["Ga", 0.1718, 0.8418, 0.5874], ["Ga", 0.0058, 0.001, 0.5878], ["Ga", 0.1638, 0.3383, 0.588], ["Ga", 0.3298, 0.6725, 0.5906], ["Ga", 0.335, 0.1757, 0.5923], ["Ga", 0.4927, 0.5049, 0.5897], ["Ga", 0.6694, 0.8352, 0.5856], ["Ga", 0.4925, 0.0034, 0.5851], ["Ga", 0.6629, 0.3258, 0.594], ["Ga", 0.824, 0.6616, 0.5882], ["Ga", 0.8313, 0.1577, 0.587], ["N", 0.1656, 0.6703, 0.5741], ["N", 0.3343, 0.0138, 0.5732], ["N", 0.1699, 0.174, 0.5755], ["N", 0.3273, 0.5044, 0.5746], ["N", 0.4993, 0.8372, 0.5762], ["N", 0.5037, 0.3397, 0.5778], ["N", 0.6602, 0.6662, 0.5731], ["N", 0.8376, 0.9971, 0.5728], ["N", 0.6663, 0.1658, 0.5749], ["N", 0.8274, 0.4939, 0.5765], ["N", 0.9976, 0.8284, 0.5755], ["N", 0.9955, 0.3344, 0.5753], ["Ga", 0.1676, 0.6677, 0.5334], ["Ga", 0.3334, 0.0029, 0.5331], ["Ga", 0.1684, 0.168, 0.5344], ["Ga", 0.3332, 0.5007, 0.5342], ["Ga", 0.4995, 0.8332, 0.5339], ["Ga", 0.5006, 0.334, 0.5358], ["Ga", 0.6651, 0.6657, 0.5333], ["Ga", 0.8343, 0.9995, 0.5329], ["Ga", 0.667, 0.1678, 0.534], ["Ga", 0.8307, 0.4982, 0.5343], ["Ga", 0.9993, 0.8324, 0.5342], ["Ga", 0.0, 0.333, 0.5336], ["N", 0.0, 0.5, 0.5204], ["N", 0.1667, 0.8333, 0.5204], ["N", 0.0, 0.0, 0.5204], ["N", 0.1667, 0.3333, 0.5204], ["N", 0.3333, 0.6667, 0.5204], ["N", 0.3333, 0.1667, 0.5204], ["N", 0.5, 0.5, 0.5204], ["N", 0.6667, 0.8333, 0.5204], ["N", 0.5, 0.0, 0.5204], ["N", 0.6667, 0.3333, 0.5204], ["N", 0.8333, 0.6667, 0.5204], ["N", 0.8333, 0.1667, 0.5204], ["Ga", 0.0, 0.5, 0.4793], ["Ga", 0.1667, 0.8333, 0.4793], ["Ga", 0.0, 0.0, 0.4793], ["Ga", 0.1667, 0.3333, 0.4793], ["Ga", 0.3333, 0.6667, 0.4793], ["Ga", 0.3333, 0.1667, 0.4793], ["Ga", 0.5, 0.5, 0.4793], ["Ga", 0.6667, 0.8333, 0.4793], ["Ga", 0.5, 0.0, 0.4793], ["Ga", 0.6667, 0.3333, 0.4793], ["Ga", 0.8333, 0.6667, 0.4793], ["Ga", 0.8333, 0.1667, 0.4793], ["N", 0.1667, 0.6667, 0.4659], ["N", 0.3333, 1.0, 0.4659], ["N", 0.1667, 0.1667, 0.4659], ["N", 0.3333, 0.5, 0.4659], ["N", 0.5, 0.8333, 0.4659], ["N", 0.5, 0.3333, 0.4659], ["N", 0.6667, 0.6667, 0.4659], ["N", 0.8333, 1.0, 0.4659], ["N", 0.6667, 0.1667, 0.4659], ["N", 0.8333, 0.5, 0.4659], ["N", 0.0, 0.8333, 0.4659], ["N", 1.0, 0.3333, 0.4659], ["Ga", 0.1667, 0.6667, 0.4249], ["Ga", 0.3333, 1.0, 0.4249], ["Ga", 0.1667, 0.1667, 0.4249], ["Ga", 0.3333, 0.5, 0.4249], ["Ga", 0.5, 0.8333, 0.4249], ["Ga", 0.5, 0.3333, 0.4249], ["Ga", 0.6667, 0.6667, 0.4249], ["Ga", 0.8333, 1.0, 0.4249], ["Ga", 0.6667, 0.1667, 0.4249], ["Ga", 0.8333, 0.5, 0.4249], ["Ga", 0.0, 0.8333, 0.4249], ["Ga", 1.0, 0.3333, 0.4249], ["N", 0.0, 0.5, 0.4115], ["N", 0.1667, 0.8333, 0.4115], ["N", 0.0, 0.0, 0.4115], ["N", 0.1667, 0.3333, 0.4115], ["N", 0.3333, 0.6667, 0.4115], ["N", 0.3333, 0.1667, 0.4115], ["N", 0.5, 0.5, 0.4115], ["N", 0.6667, 0.8333, 0.4115], ["N", 0.5, 0.0, 0.4115], ["N", 0.6667, 0.3333, 0.4115], ["N", 0.8333, 0.6667, 0.4115], ["N", 0.8333, 0.1667, 0.4115], ["Ga", 0.0, 0.5, 0.3704], ["Ga", 0.1667, 0.8333, 0.3704], ["Ga", 0.0, 0.0, 0.3704], ["Ga", 0.1667, 0.3333, 0.3704], ["Ga", 0.3333, 0.6667, 0.3704], ["Ga", 0.3333, 0.1667, 0.3704], ["Ga", 0.5, 0.5, 0.3704], ["Ga", 0.6667, 0.8333, 0.3704], ["Ga", 0.5, 0.0, 0.3704], ["Ga", 0.6667, 0.3333, 0.3704], ["Ga", 0.8333, 0.6667, 0.3704], ["Ga", 0.8333, 0.1667, 0.3704], ["N", 0.1667, 0.6667, 0.357], ["N", 0.3333, 1.0, 0.357], ["N", 0.1667, 0.1667, 0.357], ["N", 0.3333, 0.5, 0.357], ["N", 0.5, 0.8333, 0.357], ["N", 0.5, 0.3333, 0.357], ["N", 0.6667, 0.6667, 0.357], ["N", 0.8333, 1.0, 0.357], ["N", 0.6667, 0.1667, 0.357], ["N", 0.8333, 0.5, 0.357], ["N", 0.0, 0.8333, 0.357], ["N", 1.0, 0.3333, 0.357], ["H", 0.3333, 1.0, 0.3356], ["H", 0.1667, 0.1667, 0.3356], ["H", 0.3333, 0.5, 0.3356], ["H", 0.5, 0.8333, 0.3356], ["H", 0.6667, 0.6667, 0.3356], ["H", 0.6667, 0.1667, 0.3356], ["H", 0.8333, 0.5, 0.3356], ["H", 0.0, 0.8333, 0.3356], ["H", 1.0, 0.3333, 0.3356], ["Ga", 0.9994, 0.4885, 0.0002], ["Ga", 0.1667, 0.8256, 0.0015], ["Ga", 0.0058, 0.9981, 0.0011], ["Ga", 0.1673, 0.3262, 0.9999], ["Ga", 0.3269, 0.6616, 0.9975], ["Ga", 0.3324, 0.1696, 0.9968], ["Ga", 0.5013, 0.5022, 0.0031], ["Ga", 0.6519, 0.8329, 0.9962], ["Ga", 0.512, 0.0003, 0.0022], ["Ga", 0.6719, 0.3395, 0.9974], ["Ga", 0.8346, 0.6655, 0.002], ["Ga", 0.8301, 0.1602, 0.9996], ["N", 0.1643, 0.6607, 0.0141], ["N", 0.3368, 0.0003, 0.0099], ["N", 0.1701, 0.1632, 0.0146], ["N", 0.3338, 0.4992, 0.0127], ["N", 0.4895, 0.8243, 0.0149], ["N", 0.5028, 0.3346, 0.0123], ["N", 0.6696, 0.6689, 0.0122], ["N", 0.8319, 0.9905, 0.0117], ["N", 0.6704, 0.1762, 0.014], ["N", 0.8371, 0.5013, 0.0131], ["N", 0.001, 0.8274, 0.0144], ["N", 0.0013, 0.326, 0.015], ["Ga", 0.1668, 0.6652, 0.0543], ["Ga", 0.3342, 0.001, 0.0533], ["Ga", 0.1675, 0.167, 0.0545], ["Ga", 0.3322, 0.5003, 0.0541], ["Ga", 0.4983, 0.8311, 0.0546], ["Ga", 0.5007, 0.3325, 0.0538], ["Ga", 0.6676, 0.6684, 0.0542], ["Ga", 0.8328, 0.9986, 0.0532], ["Ga", 0.6684, 0.1694, 0.0544], ["Ga", 0.8341, 0.4995, 0.0541], ["Ga", 0.0001, 0.8327, 0.0551], ["Ga", 0.0003, 0.3323, 0.0546], ["N", 0.0, 0.5, 0.0679], ["N", 0.1667, 0.8333, 0.0679], ["N", 0.0, 0.0, 0.0679], ["N", 0.1667, 0.3333, 0.0679], ["N", 0.3333, 0.6667, 0.0679], ["N", 0.3333, 0.1667, 0.0679], ["N", 0.5, 0.5, 0.0679], ["N", 0.6667, 0.8333, 0.0679], ["N", 0.5, 0.0, 0.0679], ["N", 0.6667, 0.3333, 0.0679], ["N", 0.8333, 0.6667, 0.0679], ["N", 0.8333, 0.1667, 0.0679], ["Ga", 0.0, 0.5, 0.1089], ["Ga", 0.1667, 0.8333, 0.1089], ["Ga", 0.0, 0.0, 0.1089], ["Ga", 0.1667, 0.3333, 0.1089], ["Ga", 0.3333, 0.6667, 0.1089], ["Ga", 0.3333, 0.1667, 0.1089], ["Ga", 0.5, 0.5, 0.1089], ["Ga", 0.6667, 0.8333, 0.1089], ["Ga", 0.5, 0.0, 0.1089], ["Ga", 0.6667, 0.3333, 0.1089], ["Ga", 0.8333, 0.6667, 0.1089], ["Ga", 0.8333, 0.1667, 0.1089], ["N", 0.1667, 0.6667, 0.1223], ["N", 0.3333, 1.0, 0.1223], ["N", 0.1667, 0.1667, 0.1223], ["N", 0.3333, 0.5, 0.1223], ["N", 0.5, 0.8333, 0.1223], ["N", 0.5, 0.3333, 0.1223], ["N", 0.6667, 0.6667, 0.1223], ["N", 0.8333, 1.0, 0.1223], ["N", 0.6667, 0.1667, 0.1223], ["N", 0.8333, 0.5, 0.1223], ["N", 0.0, 0.8333, 0.1223], ["N", 1.0, 0.3333, 0.1223], ["Ga", 0.1667, 0.6667, 0.1634], ["Ga", 0.3333, 1.0, 0.1634], ["Ga", 0.1667, 0.1667, 0.1634], ["Ga", 0.3333, 0.5, 0.1634], ["Ga", 0.5, 0.8333, 0.1634], ["Ga", 0.5, 0.3333, 0.1634], ["Ga", 0.6667, 0.6667, 0.1634], ["Ga", 0.8333, 1.0, 0.1634], ["Ga", 0.6667, 0.1667, 0.1634], ["Ga", 0.8333, 0.5, 0.1634], ["Ga", 0.0, 0.8333, 0.1634], ["Ga", 1.0, 0.3333, 0.1634], ["N", 0.0, 0.5, 0.1768], ["N", 0.1667, 0.8333, 0.1768], ["N", 0.0, 0.0, 0.1768], ["N", 0.1667, 0.3333, 0.1768], ["N", 0.3333, 0.6667, 0.1768], ["N", 0.3333, 0.1667, 0.1768], ["N", 0.5, 0.5, 0.1768], ["N", 0.6667, 0.8333, 0.1768], ["N", 0.5, 0.0, 0.1768], ["N", 0.6667, 0.3333, 0.1768], ["N", 0.8333, 0.6667, 0.1768], ["N", 0.8333, 0.1667, 0.1768], ["Ga", 0.0, 0.5, 0.2178], ["Ga", 0.1667, 0.8333, 0.2178], ["Ga", 0.0, 0.0, 0.2178], ["Ga", 0.1667, 0.3333, 0.2178], ["Ga", 0.3333, 0.6667, 0.2178], ["Ga", 0.3333, 0.1667, 0.2178], ["Ga", 0.5, 0.5, 0.2178], ["Ga", 0.6667, 0.8333, 0.2178], ["Ga", 0.5, 0.0, 0.2178], ["Ga", 0.6667, 0.3333, 0.2178], ["Ga", 0.8333, 0.6667, 0.2178], ["Ga", 0.8333, 0.1667, 0.2178], ["N", 0.1667, 0.6667, 0.2312], ["N", 0.3333, 1.0, 0.2312], ["N", 0.1667, 0.1667, 0.2312], ["N", 0.3333, 0.5, 0.2312], ["N", 0.5, 0.8333, 0.2312], ["N", 0.5, 0.3333, 0.2312], ["N", 0.6667, 0.6667, 0.2312], ["N", 0.8333, 1.0, 0.2312], ["N", 0.6667, 0.1667, 0.2312], ["N", 0.8333, 0.5, 0.2312], ["N", 0.0, 0.8333, 0.2312], ["N", 1.0, 0.3333, 0.2312], ["H", 0.3333, 1.0, 0.2526], ["H", 0.1667, 0.1667, 0.2526], ["H", 0.3333, 0.5, 0.2526], ["H", 0.5, 0.8333, 0.2526], ["H", 0.6667, 0.6667, 0.2526], ["H", 0.6667, 0.1667, 0.2526], ["H", 0.8333, 0.5, 0.2526], ["H", 0.0, 0.8333, 0.2526], ["H", 1.0, 0.3333, 0.2526], ["O", 0.1171, 0.7635, 0.9608], ["O", 0.5331, 0.3759, 0.6692], ["N", 0.0752, 0.6797, 0.755], ["N", 0.7175, 0.8179, 0.7215], ["Si", 0.1596, 0.3518, 0.8428], ["N", 0.2379, 0.4737, 0.6744], ["Si", 0.8543, 0.9862, 0.6387], ["N", 0.0218, 0.4732, 0.9617], ["O", 0.1572, 0.1384, 0.9168], ["O", 0.7421, 0.6073, 0.6226], ["Si", 0.4743, 0.1648, 0.8857], ["O", 0.761, 0.0249, 0.8217], ["N", 0.6223, 0.8539, 0.8676], ["N", 0.6376, 0.2461, 0.6321], ["Si", 0.0196, 0.4717, 0.8371], ["Si", 0.6438, 0.6588, 0.6378], ["Si", 0.6916, 0.8612, 0.8339], ["O", 0.0173, 0.5964, 0.8162], ["Si", 0.5156, 0.4437, 0.9085], ["N", 0.0425, 0.6654, 0.646], ["O", 0.7088, 0.402, 0.9608], ["O", 0.3473, 0.2227, 0.9603], ["La", 0.7644, 0.5849, 0.8285], ["O", 0.7944, 0.0974, 0.7427], ["N", 0.8204, 0.1499, 0.8702], ["Si", 0.6574, 0.5083, 0.6859], ["N", 0.3213, 0.1734, 0.8096], ["Si", 0.9293, 0.5188, 0.898], ["O", 0.8462, 0.6041, 0.9046], ["O", 0.7079, 0.2559, 0.7043], ["O", 0.2329, 0.3508, 0.7245], ["O", 0.6188, 0.5444, 0.9337], ["Si", 0.862, 0.2227, 0.9032], ["O", 0.2213, 0.5927, 0.7236], ["N", 0.9191, 0.3214, 0.6645], ["O", 0.9416, 0.5216, 0.8635], ["O", 0.9547, 0.4486, 0.7176], ["Si", 0.2854, 0.5007, 0.7098], ["O", 0.3583, 0.3876, 0.9186], ["N", 0.2955, 0.662, 0.9575], ["N", 0.012, 0.0074, 0.6271], ["Si", 0.0204, 0.3226, 0.9505], ["Si", 0.6717, 0.943, 0.7364], ["O", 0.8085, 0.8152, 0.8354], ["O", 0.3381, 0.6356, 0.7799], ["Si", 0.5927, 0.6427, 0.7306], ["O", 0.1783, 0.0108, 0.6722], ["O", 0.9515, 0.7638, 0.7916], ["N", 0.4537, 0.1076, 0.6792], ["O", 0.0318, 0.1896, 0.832], ["La", 0.0877, 0.9927, 0.8196], ["O", 0.6389, 0.995, 0.9747], ["Si", 0.5114, 0.7161, 0.781], ["O", 0.1688, 0.3881, 0.6272], ["O", 0.0666, 0.3904, 0.8643], ["O", 0.1129, 0.0002, 0.8661], ["N", 0.1611, 0.3113, 0.9609], ["Si", 0.074, 0.537, 0.7415], ["Si", 0.3183, 0.5371, 0.6422], ["O", 0.1012, 0.1967, 0.6646], ["O", 0.5134, 0.1306, 0.7734], ["N", 0.9352, 0.7853, 0.6925], ["O", 0.5666, 0.6217, 0.7642], ["Si", 0.1963, 0.4749, 0.7862], ["Si", 0.875, 0.1724, 0.8373], ["Si", 0.8539, 0.3856, 0.6913], ["Si", 0.6743, 0.3158, 0.9316], ["La", 0.3478, 0.8596, 0.7537], ["O", 0.8302, 0.9501, 0.6716], ["N", 0.7334, 0.0588, 0.9156], ["O", 0.8685, 0.7313, 0.9533], ["La", 0.776, 0.2616, 0.7707], ["O", 0.2954, 0.3397, 0.8488], ["N", 0.0506, 0.4267, 0.7672], ["N", 0.3316, 0.1863, 0.6324], ["O", 0.4801, 0.8923, 0.9333], ["N", 0.4731, 0.5573, 0.6278], ["Si", 0.6234, 0.0309, 0.9422], ["N", 0.6718, 0.6621, 0.6722], ["O", 0.7495, 0.7805, 0.9078], ["O", 0.5678, 0.7498, 0.8133], ["N", 0.5624, 0.8607, 0.7627], ["O", 0.6388, 0.5307, 0.7192], ["N", 0.3015, 0.6704, 0.63], ["Si", 0.166, 0.0219, 0.8977], ["Si", 0.2276, 0.2625, 0.7534], ["Si", 0.2886, 0.9717, 0.6862], ["O", 0.4697, 0.6822, 0.9114], ["O", 0.0845, 0.6098, 0.9135], ["O", 0.3597, 0.2345, 0.7533], ["Si", 0.1345, 0.6245, 0.9464], ["O", 0.6668, 0.0701, 0.6675], ["Si", 0.2519, 0.2595, 0.9398], ["O", 0.8155, 0.4908, 0.782], ["O", 0.5565, 0.9739, 0.7158], ["N", 0.8207, 0.3523, 0.9109], ["O", 0.0738, 0.9798, 0.9668], ["Si", 0.4871, 0.2279, 0.6526], ["O", 0.564, 0.5597, 0.8814], ["O", 0.4511, 0.6039, 0.7131], ["O", 0.0882, 0.1113, 0.7556], ["O", 0.7144, 0.8305, 0.6251], ["O", 0.0154, 0.29, 0.9169], ["O", 0.5898, 0.1563, 0.9438], ["N", 0.8092, 0.5044, 0.6794], ["Si", 0.7609, 0.1952, 0.646], ["Si", 0.9727, 0.6284, 0.7844], ["Si", 0.4527, 0.7374, 0.9418], ["N", 0.1671, 0.4751, 0.8208], ["Si", 0.0378, 0.8482, 0.948], ["O", 0.2675, 0.8825, 0.6203], ["Si", 0.7965, 0.8112, 0.6901], ["O", 0.2836, 0.8316, 0.6733], ["O", 0.5492, 0.0714, 0.879], ["O", 0.2533, 0.9425, 0.7186], ["Si", 0.6619, 0.0161, 0.8823], ["Si", 0.5914, 0.0981, 0.6936], ["O", 0.2383, 0.972, 0.7754], ["N", 0.5586, 0.3146, 0.9068], ["O", 0.458, 0.2325, 0.8574], ["O", 0.0703, 0.8753, 0.9155], ["La", 0.0399, 0.891, 0.7426], ["Si", 0.772, 0.6659, 0.9246], ["Si", 0.3708, 0.1376, 0.7788], ["Si", 0.4069, 0.3002, 0.833], ["Si", 0.1611, 0.1031, 0.6482], ["Si", 0.9418, 0.6687, 0.671], ["N", 0.8249, 0.1153, 0.6251], ["O", 0.3259, 0.0527, 0.8992], ["O", 0.2535, 0.3676, 0.7796], ["O", 0.8799, 0.3124, 0.8231], ["O", 0.8747, 0.1985, 0.9629], ["Si", 0.5998, 0.7213, 0.8907], ["O", 0.5594, 0.7274, 0.9643], ["Si", 0.0861, 0.3341, 0.6602], ["Si", 0.2182, 0.7561, 0.6435], ["O", 0.545, 0.4402, 0.8226]]}, "definitions": "The barrier for holes is the channel's valence edge less the insulator's, and that for electrons is the insulator's conduction edge less the channel's. By our own rule, the glass's valence edge passes over one filled level for every 20 anions, which in oxides usually puts it 0.2 to 0.7 eV under the highest, and with nitrogen can put it further. Its conduction edge passes over up to as many empty levels that are spread over fewer than ten atoms.", "run_times": ["r²SCAN and HSE06 on the channel's crystal (4 atoms): 11 s on 16 vCPUs (Intel Xeon).", "melt, quench and vibrations of the glass with PET-MAD, 6 runs (116 atoms): 2,713 to 3,152 s each on 4 vCPUs (AMD EPYC).", "r²SCAN relaxation of the glass in the DFT code, 6 runs (116 atoms): 167 to 418 s each on 16 vCPUs (AMD EPYC, Intel Xeon).", "levels of the glass in the DFT code, once with HSE06 and twice with dielectric-dependent PBE0, 6 runs (116 atoms): 195 to 285 s each on 16 vCPUs (AMD EPYC).", "melt and quench of the insulator on the channel with PET-MAD, 10 runs (305 atoms): 1,014 to 4,996 s each on 16 vCPUs (AMD EPYC, Intel Xeon).", "r²SCAN relaxation of the stack in the DFT code, 10 runs (395 atoms): 495 to 1,679 s each on 16 vCPUs (AMD EPYC, Intel Xeon)."]}